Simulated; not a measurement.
{"formula": "Y2Bi2O7", "space_group": "P2_1", "property": "elastic stiffness", "method": {"name": "r²SCAN, from the stresses under strains of about 1% with the atoms relaxed, at 0 K", "program": "dft", "known_error": "In our tests of r²SCAN on semiconductors and insulators without moments, the bulk modulus was typically 6% from the measured one (167 crystals), and the shear modulus 4%, mostly too high (57)."}, "notes": ["The constants are the independent ones, in Voigt's notation, with x along a and y in the plane of a and b.", "The first three moduli are a polycrystal's, as Hill's means of Reuss's and Voigt's bounds, and they give the sound speeds and the Debye temperature. The hydrostatic bulk modulus is a single crystal's, in the limit of zero pressure. The minimum conductivity is Cahill's estimate of what vibrations alone would carry in the same solid fully disordered, at high temperature, and isn't the crystal's.", "An elastically stable crystal can still have unstable vibrations.", "The values leave out spin–orbit coupling.", "The remaining notes are on the crystal's structure and ground state.", "The gap in r²SCAN is typically 20 to 30% too narrow, by our tests."], "values": {"bulk_modulus_GPa": 108, "shear_modulus_GPa": 50.7, "young_modulus_GPa": 132, "poisson_ratio": 0.3, "elastically_stable": true, "elastic_constants_GPa": {"C11": 162, "C12": 68.7, "C13": 76.3, "C22": 184, "C23": 80.3, "C33": 181, "C44": 54.9, "C55": 56.8, "C66": 43.4, "C15": -8.4, "C25": 1.6, "C35": 5.0, "C46": 2.0}, "density_g_per_cm3": 7.34, "hydrostatic_bulk_modulus_GPa": 108, "bulk_modulus_bounds_GPa": [108, 109], "shear_modulus_bounds_GPa": [50.2, 51.2], "universal_anisotropy_index": 0.1, "bulk_over_shear_modulus": 2.14, "young_moduli_along_x_y_z_GPa": [120, 139, 129], "linear_compressibilities_along_x_y_z_per_TPa": [3.68, 2.88, 2.69], "longitudinal_sound_speed_km_per_s": 4.89, "transverse_sound_speed_km_per_s": 2.63, "mean_sound_speed_km_per_s": 2.93, "debye_temperature_K": 358, "minimum_lattice_thermal_conductivity_W_per_m_K": 0.95}, "structure": {"cell": {"a": 8.407, "b": 5.556, "c": 13.847, "beta": 98.23}, "sites": [["Y", "2a", 0.1226, 0, 0.0432], ["Y", "2a", 0.2721, 0.4428, 0.8702], ["Y", "2a", 0.3116, 0.8717, 0.6494], ["Y", "2a", 0.3209, 0.4459, 0.4519], ["Bi", "2a", 0.0061, 0.931, 0.7918], ["Bi", "2a", 0.0081, 0.4243, 0.5993], ["Bi", "2a", 0.3529, 0.9379, 0.2923], ["Bi", "2a", 0.4294, 0.4512, 0.154], ["O", "2a", 0.0499, 0.2257, 0.9053], ["O", "2a", 0.1023, 0.7177, 0.9246], ["O", "2a", 0.1195, 0.7049, 0.522], ["O", "2a", 0.141, 0.6971, 0.33], ["O", "2a", 0.1439, 0.5886, 0.7219], ["O", "2a", 0.1635, 0.1692, 0.3759], ["O", "2a", 0.2127, 0.2267, 0.5837], ["O", "2a", 0.2118, 0.2551, 0.1756], ["O", "2a", 0.3096, 0.7795, 0.1411], ["O", "2a", 0.3329, 0.0815, 0.8129], ["O", "2a", 0.3792, 0.3149, 0.0172], ["O", "2a", 0.4404, 0.5465, 0.3123], ["O", "2a", 0.4527, 0.6426, 0.7853], ["O", "2a", 0.4648, 0.7017, 0.5518]], "relaxed_in": "r²SCAN", "starting_structure": "a calculated one from the Alexandria database"}, "ground_state": {"method": "r²SCAN", "program": "dft", "energy_above_hull_meV_per_atom": 76, "magnetic_order": "none"}, "run_times": {"this_property": ["r²SCAN relaxation in a fixed cell for the elastic constants, 5 runs (44 atoms, 36 k-points): from 5.0 min (10 steps) to 21 min (9 steps) on 4 vCPUs, summing to 44 min.", "r²SCAN relaxation in a fixed cell for the elastic constants, 4 runs (44 atoms, 36 k-points): from 9 s (9 steps) to 10 s (10 steps) on one H100 GPU, summing to 36 s.", "Together these used 2.9 vCPU-hours and 36 s of an H100."]}}